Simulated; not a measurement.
{"formula": "K4La3BiS8", "space_group": "R-3m", "property": "electric field gradients and quadrupole couplings", "method": {"name": "r²SCAN+rVV10", "program": "dft", "known_error": "In our tests on 74 crystals, 83 quadrupole couplings of various elements lay typically 10% from the measured ones, and within 25% four times in five, though small ones can be far off."}, "notes": ["The gradients are for atoms at rest. Vzz is the tensor's principal value of largest size. A coupling is the size of eQVzz/h, for the isotope's tabulated quadrupole moment Q (Stone, IAEA, INDC(NDS)-0833, 2021, and for Bi arXiv:2503.19488). A site's number counts its element's sites in the structure's order. The gradients are calculated with harder PAW data than usual, which can change the gradients at elements other than Bi by about a tenth.", "Spin–orbit coupling is left out, which can move the gradients at and beside Bi. In our tests it moved some heavy elements' by next to nothing, and Bi's in Bi₂Se₃ by over half.", "The remaining notes are on the crystal's structure and ground state.", "Without spin–orbit coupling, the gap in r²SCAN+rVV10 of a compound of Pb, Bi or Po can be far wider than the real one, as it is in PbTe and Bi₂Te₃.", "With spin–orbit coupling a gap in r²SCAN+rVV10 is usually too narrow, so it needn't be nearer the real one than the gap without."], "structure": {"cell": {"a": 8.464, "c": 21.81}, "sites": [["K", "3a", 0, 0, 0], ["K", "9e", 0.5, 0, 0], ["La", "9d", 0.5, 0, 0.5], ["Bi", "3b", 0, 0, 0.5], ["S", "6c", 0, 0, 0.2376], ["S", "18h", 0.1646, 0.8354, 0.5709]], "relaxed_in": "r²SCAN+rVV10", "starting_structure": "a calculated one from the Alexandria database"}, "values": {"sites": {"K1": {"Vzz_1e21_V_per_m2": -0.9, "asymmetry": 0.0, "isotope": "39K", "quadrupole_coupling_size_MHz": 1.32, "highest_NQR_line_MHz": 0.659}, "K2": {"Vzz_1e21_V_per_m2": -1.23, "asymmetry": 0.11, "isotope": "39K", "quadrupole_coupling_size_MHz": 1.79, "highest_NQR_line_MHz": 0.895}, "La": {"Vzz_1e21_V_per_m2": 5.94, "asymmetry": 0.03, "isotope": "139La", "quadrupole_coupling_size_MHz": 29.6, "highest_NQR_line_MHz": 6.33}, "Bi": {"Vzz_1e21_V_per_m2": -4.45, "asymmetry": 0.0, "Vzz_axis": "along c", "isotope": "209Bi", "quadrupole_coupling_size_MHz": 45.5, "highest_NQR_line_MHz": 7.58}, "S1": {"Vzz_1e21_V_per_m2": 0.5, "asymmetry": 0.0, "isotope": "33S", "quadrupole_coupling_size_MHz": 0.836, "highest_NQR_line_MHz": 0.418}, "S2": {"Vzz_1e21_V_per_m2": 6.63, "asymmetry": 0.05, "isotope": "33S", "quadrupole_coupling_size_MHz": 11.1, "highest_NQR_line_MHz": 5.57}}}, "ground_state": {"method": "r²SCAN+rVV10", "program": "dft", "energy_above_hull_meV_per_atom": 0, "magnetic_order": "none"}, "notes_on_the_results": {"notes": ["By Löwdin's projections, Bi's p orbital along the axis of Vzz holds 0.72 electrons, and the two across it 0.69 each on average. These counts move charge from anions to cations, so they compare only between sites with like neighbours, and to about 0.03 electron. In our tests an imbalance of under 0.2 electron followed the gradient poorly."]}, "run_times": {"this_property": ["r²SCAN+rVV10 single point with electric field gradients (16 atoms, 108 k-points, 800 eV cutoff): 86 s on 4 vCPUs (Intel Xeon).", "r²SCAN+rVV10 single point (16 atoms, 108 k-points): 37 s on 4 vCPUs (Intel Xeon).", "Together these used 8.2 vCPU-minutes."]}}